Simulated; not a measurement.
{"formula": "V2O3(SeO4)2", "space_group": "C2/c", "property": "point defect", "of": {"defect": "F on O's site", "site": ["O", "8f", 0.1514, 0.1157, 0.9113]}, "method": {"name": "HSE06 supercell at one k-point, with the atoms held where r²SCAN left them after a search in PBEsol, and corrected for its size", "program": "VASP 6.6.1, with our DFT code for the band gap and the permittivities, and pydefect 0.10.1 for the correction"}, "notes": ["Each charge's spin was chosen at a k-point that splits degenerate levels, and in PBEsol unless another came close there, so a higher one may be the true one. Only the nearest neighbours are listed, so longer bonds may be left out.", "In such a compound of V, HSE06's gap may be too wide as well as too narrow, and the levels' depths err with it.", "The remaining notes are on the crystal's structure and ground state.", "In our tests on thirteen oxides of pentavalent V, the gap in r²SCAN was from 13% narrower than the measured one to 30% wider, and more often wider."], "caution": "Some of these results are doubtful; see the notes after them.", "structure": {"cell": {"a": 15.398, "b": 5.567, "c": 9.815, "beta": 111.54}, "sites": [["V", "8f", 0.1214, 0.0863, 0.2933], ["Se", "8f", 0.1467, 0.3647, 0.5995], ["O", "4e", 0, 0.1123, 0.25], ["O", "8f", 0.0909, 0.4059, 0.1254], ["O", "8f", 0.0956, 0.1095, 0.6181], ["O", "8f", 0.1474, 0.3634, 0.4306], ["O", "8f", 0.1514, 0.1157, 0.9113], ["O", "8f", 0.2445, 0.151, 0.2805]], "relaxed_in": "r²SCAN", "starting_structure": "a calculated one from the Materials Project"}, "values": {"host_band_gap_eV": 3.74, "stable_charges": null, "transition_levels": [{"charges": "+1/0", "above_valence_band_eV": 1.85, "below_conduction_band_eV": 1.89}, {"charges": "0/-1", "above_valence_band_eV": null, "below_conduction_band_eV": null}]}, "ground_state": {"method": "r²SCAN", "program": "our DFT code", "energy_above_hull_meV_per_atom": 28, "magnetic_order": "none"}, "notes_on_the_results": {"notes": ["Charges from +1 to −1 were calculated, in a supercell of 90 atoms whose images lie 9.8 Å apart. There, at one mean-value k-point, away from Γ, VASP relaxed twelve defect structures with PBEsol, and then, with r²SCAN, the best at each charge that the defect held. A relaxation stops, often at its first step in the second functional, once it is predicted to gain under 4 meV more in the first or 8 meV in the second, and that gain is counted. One that runs out of steps may have up to 50 meV left. The size correction (after Kumagai and Oba) uses a static permittivity of 7.6 to 17.9 by axis. Of three sites it is on the one that is lowest at a charge of +1, by 0.52 and 0.57 eV in PBEsol. Its other charges were started only there, and on another site its levels may differ. Of the six sites that O has, only three were calculated.", "VASP then ran HSE06 on three of the defect's structures and on the perfect cell, with the atoms held. Those are the states that were stable in r²SCAN or might become so, and the hybrid hasn't tested any other charge. The valence-band top is the perfect cell's highest level, moved by r²SCAN's step from its k-point to the true top, and the gap of 3.7 eV is HSE06's by our DFT code.", "The study in r²SCAN has these doubts. At a charge of −1, but for the move of the conduction-band bottom to HSE06's, electrons are bound hardly more deeply than in the perfect crystal, if at all, and may lie on the host. So that charge isn't counted. Whether a charge more negative than 0 is stable isn't known, since that turns on an energy that this method can't give. The hybrid ran only on its structures, so a level beside a charge of −1 isn't settled here either.", "As the Fermi level rises through the gap, the defect's charge seems to go from +1 to 0, then −1. (+1/0) lies 1.85 eV above the valence-band top and 1.89 eV below the conduction-band bottom. (0/−1) isn't settled, and came out 2.82 eV above the valence-band top and 0.92 eV below the conduction-band bottom.", "Counting from the valence-band top, the study from r²SCAN's energies, in the same gap, has (+1/0) at 2.42 eV; (0/−1) at 3.09 eV. Not all of that study's levels are settled.", "At a charge of +1, it has 1 V at 1.74 Å, where O had 1 V at 1.56 Å. At a charge of 0, with one unpaired electron and 87% of the atoms' spin on one V, it has 1 V at 1.77 Å, where O had 1 V at 1.56 Å. At a charge of −1, with two unpaired electrons and 83% of the atoms' spin on two V, it has 1 V at 1.80 Å, where O had 1 V at 1.56 Å.", "At a charge of −1, HSE06 leaves a force of 2.0 eV/Å, net of any in the perfect cell, on an atom, so that state might gain up to some tenths of an eV by relaxing."], "on_the_method": {"known_error": "Twenty donors' levels were 0.13 eV from measured ones on average, but the eight deeper than 0.1 eV were 0.3 off and the worst 1.2."}}, "run_times": {"this_property": ["Our DFT code, r²SCAN single point (30 atoms, 30 k-points): 16 s on 4 vCPUs (Intel Xeon Platinum 8488C).", "Our DFT code, HSE06 single point with band energies (30 atoms, 30 k-points, bands at 2 k-points): 4.3 min on 16 vCPUs (AMD EPYC).", "Our DFT code, r²SCAN single point with band energies (30 atoms, 60 k-points, bands at 4 k-points): 10 s on 16 vCPUs (AMD EPYC).", "Our DFT code, r²SCAN DFPT Γ-point phonons, permittivity and Born charges with their ground state (30 atoms, 36 k-points, further k-points of its own for the field's response): 6 s on one H100 GPU.", "pydefect, finite-size charge corrections, 14 runs: 2 to 3 s each on 4 vCPUs, summing to 32 s.", "Its runs, timed or not, include those on the perfect crystal, and the semilocal search for the defect's structures."]}}